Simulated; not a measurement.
{"material": "amorphous Fe₇₃Hf₁₅Si₁₂", "nominal_atomic_percent": {"Fe": 73.0, "Hf": 15.0, "Si": 12.0}, "how_its_cells_were_made": "The learned potential PET-OMat-S 1.0 cooled 4 melts of about 100 atoms (starting temperature 1900 to 2100 K) at 21 to 24 K/ps, with its pressure corrected to DFT's, to 45% of their starting temperature, and then to 300 K in a few ps. VASP, in r²SCAN at one k-point, with collinear spin from a ferromagnetic start, then relaxed each glass's atoms and volume at 0 K. So fast a quench leaves more disorder than a real glass has, and the composition may really crystallise or unmix.", "cell": "Number 2 of 4. One cell's values scatter about the glass's.", "atoms_in_the_cell": {"Fe": 73, "Hf": 15, "Si": 12}, "structure": {"method": "A learned potential's quench, relaxed in r²SCAN by VASP.", "cubic_cell_side_angstrom": 10.972, "positions_angstrom": {"Fe": [[2.82, 6.81, 1.65], [4.86, 2.93, 10.42], [7.78, 1.54, 3.67], [1.94, 7.58, 6.24], [5.45, 0.57, 6.86], [5.65, 5.07, 4.19], [9.07, 7.33, 8.44], [2.59, 1.44, 9.77], [9.81, 8.36, 2.48], [10.66, 2.89, 1.21], [5.61, 9.6, 8.24], [4.14, 8.99, 1.43], [9.01, 7.89, 0.15], [0.11, 8.78, 4.5], [9.29, 0.85, 7.51], [8.97, 8.56, 5.46], [1.19, 3.6, 3.49], [6.99, 7.13, 3.75], [9.88, 0.0, 5.22], [6.1, 7.12, 8.02], [6.81, 1.5, 10.9], [3.37, 3.73, 5.74], [10.17, 4.39, 4.97], [1.28, 4.86, 6.16], [7.6, 0.38, 5.96], [2.97, 8.35, 4.07], [3.3, 5.9, 5.01], [6.53, 9.16, 5.71], [8.65, 1.3, 1.5], [5.58, 5.01, 6.66], [6.14, 10.87, 1.92], [1.86, 3.04, 7.75], [8.3, 3.61, 1.39], [9.63, 9.99, 9.45], [7.82, 5.3, 8.19], [4.28, 2.73, 7.84], [5.43, 9.09, 3.53], [7.31, 3.92, 10.36], [5.76, 0.34, 4.33], [5.07, 7.32, 5.59], [7.46, 0.13, 9.04], [4.16, 9.74, 5.63], [1.43, 8.94, 2.4], [6.74, 8.24, 1.27], [3.4, 2.49, 3.76], [5.85, 10.03, 10.7], [1.16, 10.14, 9.61], [10.27, 6.5, 6.3], [7.86, 4.2, 3.59], [2.11, 8.05, 8.71], [3.35, 5.71, 7.63], [9.91, 2.54, 3.47], [9.25, 6.54, 4.07], [1.29, 4.84, 1.34], [7.21, 6.34, 10.24], [2.03, 8.41, 0.13], [4.33, 0.74, 0.56], [8.39, 6.24, 1.77], [3.46, 1.22, 5.63], [1.79, 6.07, 10.32], [8.3, 10.2, 0.52], [2.95, 4.13, 9.47], [7.92, 4.62, 5.91], [0.13, 0.91, 0.02], [3.43, 4.69, 2.94], [1.71, 10.33, 5.11], [0.71, 3.27, 10.0], [8.16, 9.46, 7.48], [0.03, 7.82, 9.77], [9.22, 2.1, 10.05], [0.21, 7.0, 1.18], [3.58, 9.93, 9.98], [0.7, 6.04, 8.19]], "Hf": [[5.86, 2.73, 5.3], [2.82, 10.88, 7.65], [9.86, 5.25, 10.53], [0.03, 9.31, 7.23], [5.65, 2.56, 2.15], [0.96, 6.4, 3.81], [2.38, 2.47, 1.22], [0.14, 0.35, 2.74], [8.01, 9.87, 3.41], [3.44, 10.95, 3.11], [0.74, 1.91, 5.66], [4.5, 7.36, 10.18], [10.08, 3.74, 7.72], [6.01, 5.45, 1.41], [7.04, 2.63, 8.08]], "Si": [[5.05, 0.83, 9.21], [7.58, 6.87, 6.22], [10.13, 4.81, 2.5], [4.61, 6.96, 3.17], [0.36, 1.21, 8.57], [5.42, 4.86, 9.07], [3.61, 4.86, 0.54], [10.76, 9.51, 0.6], [4.0, 8.16, 7.48], [2.11, 10.73, 0.77], [7.34, 8.62, 9.64], [8.84, 2.41, 5.65]]}}, "density": {"method": "The volume that VASP's r²SCAN gave after the learned potential's quench.", "known_error": "Against 31 measured amorphous metals it was 3% high on average, and its root-mean-square error in a change was 9%.", "g_per_cm3": 8.91}}